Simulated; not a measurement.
{"material": "amorphous Zn₆₃Al₂₂W₁₀Mg₅ oxide", "nominal_atomic_percent": {"Al": 9.52, "Mg": 2.16, "O": 56.71, "W": 4.33, "Zn": 27.27}, "how_its_cells_were_made": "The learned potential PET-MAD-S 1.6 cooled 6 melts of about 99 atoms (starting temperature 2900 to 3300 K) at 65 to 72 K/ps, with its pressure corrected to DFT's, to 45% of their starting temperature, and then to 300 K in a few ps. VASP, in r²SCAN+rVV10 without spin, then relaxed each glass's atoms and volume at 0 K. Springs kept the hot anions from pairing. So fast a quench leaves more disorder than a real glass has, and the composition may really crystallise or unmix.", "cell": "Number 5 of 6. One cell's values scatter about the glass's.", "atoms_in_the_cell": {"Al": 10, "Mg": 3, "O": 57, "W": 4, "Zn": 27}, "structure": {"method": "A learned potential's quench, last relaxed in r²SCAN+rVV10 by our DFT code.", "cubic_cell_side_angstrom": 10.577, "positions_angstrom": {"Al": [[3.52, 10.5, 2.64], [4.37, 1.06, 5.44], [10.01, 6.73, 2.31], [3.55, 7.12, 9.34], [7.38, 1.51, 5.59], [1.95, 1.66, 7.41], [5.79, 0.97, 8.05], [1.86, 5.06, 8.17], [5.44, 3.81, 4.48], [4.57, 4.77, 1.87]], "Mg": [[0.32, 9.88, 6.72], [7.73, 4.67, 6.5], [7.48, 8.52, 1.8]], "O": [[7.66, 8.21, 3.92], [10.15, 8.84, 8.34], [5.09, 4.08, 0.33], [10.47, 0.07, 4.49], [6.68, 4.98, 4.81], [5.75, 2.24, 5.3], [7.77, 8.54, 10.42], [1.94, 6.94, 8.46], [1.09, 5.41, 6.6], [4.95, 0.09, 6.77], [7.14, 8.22, 7.61], [2.19, 3.0, 0.2], [7.68, 0.06, 4.7], [0.05, 7.66, 0.78], [2.82, 4.39, 2.23], [6.17, 5.26, 7.55], [4.07, 0.75, 1.13], [9.6, 5.41, 3.76], [2.71, 8.94, 2.49], [9.18, 6.56, 8.82], [8.81, 10.0, 2.3], [1.94, 9.01, 5.96], [5.07, 3.38, 2.84], [8.29, 6.71, 1.9], [2.74, 1.51, 5.84], [0.24, 5.17, 1.69], [7.41, 1.5, 0.81], [3.13, 8.61, 10.42], [9.4, 8.85, 5.97], [5.69, 9.24, 2.0], [5.01, 7.92, 5.29], [9.81, 2.24, 9.88], [1.79, 3.33, 7.79], [4.0, 4.49, 5.29], [7.43, 1.24, 7.34], [2.44, 0.84, 8.87], [7.89, 3.83, 2.51], [0.72, 4.92, 9.65], [0.25, 1.18, 7.13], [3.6, 5.08, 8.67], [4.94, 2.51, 8.23], [0.58, 3.38, 4.67], [2.71, 6.13, 0.35], [8.49, 2.78, 4.99], [9.07, 3.69, 7.53], [5.61, 10.49, 9.46], [10.34, 8.09, 3.47], [2.28, 6.6, 4.47], [2.31, 1.16, 2.96], [5.23, 6.98, 10.21], [4.53, 0.02, 4.07], [8.71, 6.35, 6.22], [0.25, 10.49, 0.4], [10.12, 2.41, 2.45], [7.7, 4.71, 10.23], [4.4, 7.94, 7.99], [4.94, 6.33, 2.51]], "W": [[9.12, 9.55, 4.01], [8.82, 7.7, 7.35], [1.67, 4.75, 0.73], [9.32, 3.59, 3.52]], "Zn": [[3.39, 2.43, 2.07], [1.49, 9.03, 0.95], [5.92, 9.21, 4.1], [1.68, 8.4, 4.02], [4.18, 6.52, 4.28], [9.51, 9.3, 10.26], [5.65, 6.94, 6.82], [1.99, 4.73, 4.82], [9.36, 4.14, 9.4], [3.66, 10.4, 9.91], [0.39, 7.17, 9.52], [3.81, 3.15, 9.61], [3.84, 9.07, 6.54], [9.29, 1.23, 1.05], [5.9, 5.26, 9.48], [1.0, 1.46, 10.03], [0.11, 3.66, 6.56], [6.06, 8.59, 9.32], [6.0, 0.31, 0.91], [9.17, 1.74, 8.09], [7.58, 6.23, 3.72], [4.4, 7.87, 1.35], [4.55, 4.15, 7.15], [6.95, 3.31, 0.83], [8.07, 6.57, 10.53], [1.71, 7.18, 6.41], [1.23, 1.55, 4.43]]}}, "density": {"method": "The volume that VASP's r²SCAN+rVV10 gave after the learned potential's quench.", "known_error": "It was 4% from the measured density (root mean square) in 45 oxide glasses and dense films.", "g_per_cm3": 5.27}, "thermal_conductivity": {"method": "Calculated by the harmonic theory of Allen and Feldman, in r²SCAN+rVV10 without spin, by our plane-wave PAW DFT code. That relaxed the cell's atoms again at its volume, to 0.003 eV/Å, and found its force constants by perturbation theory, at 500 eV and Γ. They were interpolated to 4×4×4 wavevectors, with the long-ranged forces of the Born charges. A mode's diffusivity sums its couplings to the others by the heat flux, and we gave that sum's delta function a Gaussian's standard deviation of 1.1 meV, which is four spacings of the lower half of the modes. The modes have Bose–Einstein statistics, and the structure is frozen at every temperature. Anharmonicity, the long free paths of sound waves, any electrons' heat and a film's interfaces are left out.", "known_error": "It usually reads low, and it failed its check on films. For about 55 bulk oxide glasses at room temperature, it gave a median 0.8 of the measured value, and 0.65 to 1.1 for eight in ten. About a quarter of those were measured as diffusivities, which we multiplied by our own heat capacities. For 19 oxide and nitride films the median was 0.8 too, but that range was 0.5 to 1.6, and it predicted the changes between one laboratory's films no better than assuming none. In–Zn and In–Ga–Zn oxides read 0.45 to 0.75, and no oxide of Hf or Zr could be checked. Other temperatures are nearly unchecked, and the cold values can be much lower still, as Si₃N₄'s was at 100 K.", "at_300_k_w_per_m_k": 0.782, "along_x_y_and_z_at_300_k_w_per_m_k": [0.771, 0.807, 0.769], "by_temperature_w_per_m_k": {"100 K": 0.424, "150 K": 0.566, "200 K": 0.665, "250 K": 0.734, "300 K": 0.782, "400 K": 0.843, "500 K": 0.876, "600 K": 0.896}}, "dielectric_response": {"method": "Perturbation theory in r²SCAN+rVV10 by our DFT code, on a shifted 2×2×2 mesh, with the ions' part from the harmonic modes at Γ. One soft mode can dominate that part in a cell.", "known_error": "These weren't themselves checked against measurements. In 356 oxide cells both constants were a median 2% above those of a method in VASP, whose static constant erred by about 25% against measured oxides. That one was 1.6 to 1.8 times too high for five of nine films with much La or Zr, and only 0.4 to 0.6 of the four highest measured constants, those of Nb₂O₅, SrTa₂O₆, LaLuO₃ and a bismuth borate.", "electronic_dielectric_constant": 3.76, "static_dielectric_constant": 13.9, "mean_born_charges_e": {"Al": 2.83, "Mg": 2.03, "O": -2.0, "W": 5.56, "Zn": 2.13}}, "run_times": ["r²SCAN+rVV10 relaxation, perturbation theory with a field and Allen–Feldman sums in our DFT code (101 atoms): 530 s on 16 vCPUs (AMD EPYC)."]}